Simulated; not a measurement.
{"formula": "TlMoCl6", "space_group": "R-3m", "property": "electric field gradients and quadrupole couplings", "method": {"name": "r²SCAN+U+rVV10 (U = 2.7 eV on Mo)", "program": "dft", "known_error": "In our tests on 74 crystals, none a known magnet or with a U, 83 quadrupole couplings lay typically 10% from the measured ones, but small ones can be far off, and in four salts with nearly degenerate d orbitals Fe's Mössbauer splittings were mostly 1.6 to 3 times too large."}, "notes": ["The gradients are for atoms at rest. Vzz is the tensor's principal value of largest size. A coupling is the size of eQVzz/h, for the isotope's tabulated quadrupole moment Q (Stone, IAEA, INDC(NDS)-0833, 2021).", "Spin–orbit coupling is left out, which can move the gradients at and beside Tl. In our tests it moved some heavy elements' by next to nothing, and Bi's in Bi₂Se₃ by over half.", "We haven't compared a gradient at Tl with measurement, so the known error doesn't cover it.", "The gradients are those of the magnetic state, whose order, uneven filling of the orbitals or slight distortion can give a site a gradient or an asymmetry that the structure's symmetry forbids. Where it makes a site's atoms differ, the largest is given. An NQR line leaves out the hyperfine field of that order, which would split it.", "The remaining notes are on the crystal's structure and ground state.", "r²SCAN+U+rVV10 can choose the wrong magnetic order, or give one to a crystal that really has none."], "caution": "The crystal's structure or ground state is in some doubt; see the notes after the results.", "values": {"sites": {"Tl": {"Vzz_1e21_V_per_m2": -2.94, "asymmetry": 0.0}, "Mo": {"Vzz_1e21_V_per_m2": -14.9, "asymmetry": 0.0, "isotope": "95Mo", "quadrupole_coupling_size_MHz": 7.9, "highest_NQR_line_MHz": 2.37}, "Cl": {"Vzz_1e21_V_per_m2": 11.2, "asymmetry": 0.27, "Vzz_axis": "towards a neighbouring Mo", "isotope": "35Cl", "quadrupole_coupling_size_MHz": 22.1, "highest_NQR_line_MHz": 11.2}}}, "structure": {"cell": {"a": 9.298, "c": 8.413}, "sites": [["Tl", "3a", 0, 0, 0], ["Mo", "3b", 0, 0, 0.5], ["Cl", "18h", 0.1184, 0.8816, 0.6605]], "relaxed_in": "r²SCAN+U+rVV10 (U = 2.7 eV on Mo)", "starting_structure": "a calculated one, made by putting other elements into a structure from the Materials Project or the Crystallography Open Database and relaxing it with the learned potential PET-OMat"}, "ground_state": {"method": "r²SCAN+U+rVV10", "program": "dft", "energy_above_hull_meV_per_atom": 113, "magnetic_order": "ferromagnetic", "kind_of_order_is_decided_in_this_method": false}, "notes_on_the_results": {"notes": ["By Löwdin's projections, Cl's p orbital along the axis of Vzz holds 1.65 electrons, and the two across it 1.83 each on average. These counts move charge from anions to cations, so they compare only between sites with like neighbours, and to about 0.03 electron. In our tests an imbalance of under 0.2 electron followed the gradient poorly.", "The remaining notes are on the crystal's structure and ground state.", "The crystal's strongest bonds, judged by their lengths, formed chains before its relaxation, and now form a three-dimensional network.", "The crystal lies 113 meV per atom above another structure of this formula, one from our own calculations in space group R3.", "The magnetic order is undecided, since the lowest states are too close to rank with confidence.", "The gap depends on the order: in r²SCAN+U+rVV10 and on the same k-points, another state, with opposed spins and no net moment, has a gap that is 0.21 eV wider.", "The electrons with a U may settle in several states, and this is the lowest that a search found in this cell.", "The gap in r²SCAN+U+rVV10 may be too narrow, but a U on Mo or W can also open a gap in a crystal that is really a metal."]}, "run_times": {"this_property": ["r²SCAN+U+rVV10 single point with electric field gradients (8 atoms, 256 k-points, spin-polarised): 46 s on 4 vCPUs (Intel Xeon).", "r²SCAN+U+rVV10 single point (8 atoms, 256 k-points, spin-polarised): 43 s on 4 vCPUs (Intel Xeon).", "Together these used 5.9 vCPU-minutes."]}}